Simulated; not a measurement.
{"formula": "La7In3N2", "space_group": "Cmmm", "property": "electric field gradients and quadrupole couplings", "method": {"name": "r²SCAN", "program": "dft", "known_error": "In our tests on 74 crystals, 83 quadrupole couplings of various elements lay typically 10% from the measured ones, and within 25% four times in five, though small ones can be far off."}, "notes": ["The gradients are for atoms at rest. Vzz is the tensor's principal value of largest size. A coupling is the size of eQVzz/h, for the isotope's tabulated quadrupole moment Q (Stone, IAEA, INDC(NDS)-0833, 2021). A site's number counts its element's sites in the structure's order.", "Spin–orbit coupling is left out, which can move the gradients at and beside In. In our tests it moved some heavy elements' by next to nothing, and Bi's in Bi₂Se₃ by over half."], "caution": "Some of these results are doubtful; see the notes after them.", "structure": {"cell": {"a": 5.161, "b": 25.24, "c": 5.09}, "sites": [["La", "2a", 0, 0, 0], ["La", "4i", 0, 0.201, 0], ["La", "4i", 0, 0.3977, 0], ["La", "4j", 0, 0.0982, 0.5], ["In", "2c", 0.5, 0, 0.5], ["In", "4j", 0, 0.3004, 0.5], ["N", "4i", 0, 0.103, 0]], "relaxed_in": "r²SCAN", "starting_structure": "a calculated one from the Alexandria database"}, "values": {"sites": {"La1": {"Vzz_1e21_V_per_m2": -21.8, "asymmetry": 0.28, "isotope": "139La", "quadrupole_coupling_size_MHz": 109, "highest_NQR_line_MHz": 23.1}, "La2": {"Vzz_1e21_V_per_m2": -10.1, "asymmetry": 0.91, "isotope": "139La", "quadrupole_coupling_size_MHz": 50.2, "highest_NQR_line_MHz": 9.79}, "La3": {"Vzz_1e21_V_per_m2": -22.8, "asymmetry": 0.16, "isotope": "139La", "quadrupole_coupling_size_MHz": 114, "highest_NQR_line_MHz": 24.3}, "La4": {"Vzz_1e21_V_per_m2": -28.1, "asymmetry": 0.14, "isotope": "139La", "quadrupole_coupling_size_MHz": 140, "highest_NQR_line_MHz": 30.0}, "In1": {"Vzz_1e21_V_per_m2": 0.93, "asymmetry": 0.89, "Vzz_axis": "along a", "isotope": "115In", "quadrupole_coupling_size_MHz": 17.4, "highest_NQR_line_MHz": 2.7}, "In2": {"Vzz_1e21_V_per_m2": -11.1, "asymmetry": 0.71, "Vzz_axis": "along c", "isotope": "115In", "quadrupole_coupling_size_MHz": 208, "highest_NQR_line_MHz": 33.2}, "N": {"Vzz_1e21_V_per_m2": -0.55, "asymmetry": 0.16, "isotope": "14N", "quadrupole_coupling_size_MHz": 0.271, "highest_NQR_line_MHz": 0.214}}}, "ground_state": {"method": "r²SCAN", "program": "dft", "energy_above_hull_meV_per_atom": 39, "magnetic_order": "none"}, "notes_on_the_results": {"notes": ["At In1, a coarser mesh of k-points changes the gradient by 10%.", "By Löwdin's projections, In1's p orbital along the axis of Vzz holds 0.79 electrons, and the two across it 0.83 each on average; In2's p orbital along the axis of Vzz holds 0.87 electrons, and the two across it 0.71 each on average. These counts move charge from anions to cations, so they compare only between sites with like neighbours, and to about 0.03 electron. In our tests an imbalance of under 0.2 electron followed the gradient poorly.", "At La1, La2, La3, La4 and N, a coarser mesh of k-points may change the gradient by up to a quarter, or by 0.04 × 10²¹ V/m² where it is small.", "Where the asymmetry is near 1, Vzz's sign and axis say little."]}, "run_times": {"this_property": ["r²SCAN single point with electric field gradients, 2 runs (12 atoms): 12 s (320 k-points) and 21 s (640 k-points) on 16 vCPUs (AMD EPYC).", "r²SCAN single point (12 atoms, 320 k-points): 20 s on 16 vCPUs (AMD EPYC).", "Together these used 14 vCPU-minutes."]}}